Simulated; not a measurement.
{"material": "PdH on GaN(000-1)", "family": "contacts to nitride semiconductors", "design": {"semiconductor": "GaN", "face": "(000-1)", "contact": "PdH"}, "name": "PdH on GaN(000-1)", "semiconductor": "GaN", "semiconductor_face": "(000-1)", "contact": "PdH", "contact_structure": "relaxed from COD 1539199", "contact_space_group": "Fm-3m", "spin": "none, so any magnetic order is left out", "terminating_element": null, "segregated_element": null, "method": "Periodic cells of alternating semiconductor and contact, each with two interfaces and its own orientation of the contact, which takes the strain. The learned potential PET-MAD chose each cell's endings and arrangement. Our DFT code then relaxed all but the semiconductor's middle in r²SCAN (PAW, 480 eV). A barrier joins r²SCAN's Fermi level to the bulk's HSE06 band edges through the electrostatic potential in that middle, with spin–orbit coupling in the valence edge. It is the named face's, and the interface energy is the mean of that face's and the opposite one's. The interface energy is against the bulk semiconductor and the strained contact, whose strain energy is the learned potential's, at the chemical potentials given, which are in the middle of any range that is left free, and against the pure element for any added atoms. That with no reservoir has each cell at the potentials that favour it least, of those that the two crystals allow. A relaxation has settled once its forces are under 0.12 eV/Å and the next step promises under 0.03 eV, or once they are under 0.35 eV/Å and two steps have gained under 0.03 eV.", "check_against_measurements": {"summary": "This method failed its comparison with measurements on such contacts. Against published electron barriers of 13 contacts on GaN and AlN, it was 1.16 eV off (root mean square), though studies of n-type and p-type layers differ by more than that among themselves. Within one study, the difference between two contacts was 1.00 eV off, which is worse than the 0.42 eV of predicting none. AlGaN₂, BN, most compounds and interface energies are unchecked. That comparison came before the search was made to favour stoichiometric faces, and a rerun of most of its cases was still worse than predicting none. The calculated gaps of GaN and AlN are 3.15 and 5.61 eV, against a measured 3.43 (Liu et al., MRS Proceedings) and 6.02 (Physical Review B 82, 075208, 2010). So these values are this method's, and aren't known to be a real contact's.", "properties": {}}, "notes": ["on this polar face the barrier is rough, as the potential's slope in the semiconductor's middle is followed in a straight line to the face", "every interface is clean and at 0 K; the search lets the outer 3 to 4 Å of each crystal mix, which for a reactive metal can take up most or all of the contact, as that may be only 11 Å thick", "the search is short and can miss the lowest arrangement, and the barriers have no image lowering or band bending", "the k-mesh is shifted to leave out the zone's centre, so states at a band's very edge aren't sampled; a negative barrier means that the Fermi level lies in the band, and its size is rough", "VASP supplied the band edges' small steps from the k-mesh to the true extrema, and the spin–orbit shift", "in choosing the cells, any more or less N than a stoichiometric face has was priced at whichever end of the semiconductor's range of chemical potentials favours it least", "the search could add or remove outer atoms, so the element that meets the contact needn't be the one that usually ends this face"], "caution": "Some of these results are doubtful; see the notes after them.", "electron_barrier_eV": 0.56, "hole_barrier_eV": 2.59, "hse06_band_gap_eV": 3.15, "interface_energy_J_per_m2": 0.44, "interface_energy_with_no_reservoir_J_per_m2": 0.47, "values_are": "means over the cells", "cells_without_a_result": 0, "barrier_standard_error_eV": 0.53, "barrier_standard_error_is": "from these cells' scatter", "chemical_potentials_against_the_elements_eV": {"Ga": -0.65, "N": -0.65, "Pd": -0.07, "H": -0.07}, "cells": [{"contact_face": "(111)", "contact_strains_percent": [-3.0, -3.0], "area_angstrom2": 61.6, "formula": "H46Ga63N63Pd45", "electron_barrier_eV": 0.93, "hole_barrier_eV": 2.23, "interface_energy_J_per_m2": 0.26, "rough_electron_barrier_at_the_opposite_face_eV": 1.3, "k_mesh": [4, 4, 1], "largest_force_eV_per_angstrom": 0.048, "relaxation_settled": true, "thickest_mixed_layer_angstrom": 0.0, "contact_atoms": 91, "contact_atoms_over_3.6_angstrom_from_the_semiconductors": 60, "structure_from_the_learned_potential": {"lattice_angstrom": [[6.377, 5.523, 0.0], [-7.971, 2.761, 0.0], [1.489, -1.074, 37.158]], "species": ["Pd", "Pd", "Pd", "Pd", "Pd", "Pd", "Pd", "Pd", "Pd", "H", "H", "H", "H", "H", "H", "Pd", "Pd", "Pd", "Pd", "Pd", "Pd", "Pd", "Pd", "Pd", "H", "H", "H", "H", "Ga", "Ga", "Ga", "Ga", "Ga", "Ga", "Ga", "N", "N", "N", "N", "N", "N", "N", "Ga", "Ga", "Ga", "Ga", "Ga", "Ga", "Ga", "N", "N", "N", "N", "N", "N", "N", "Ga", "Ga", "Ga", "Ga", "Ga", "Ga", "Ga", "N", "N", "N", "N", "N", "N", "N", "Ga", "Ga", "Ga", "Ga", "Ga", "Ga", "Ga", "N", "N", "N", "N", "N", "N", "N", "Ga", "Ga", "Ga", "Ga", "Ga", "Ga", "Ga", "N", "N", "N", "N", "N", "N", "N", "Ga", "Ga", "Ga", "Ga", "Ga", "Ga", "Ga", "N", "N", "N", "N", "N", "N", "N", "Ga", "Ga", "Ga", "Ga", "Ga", "Ga", "Ga", "N", "N", "N", "N", "N", "N", "N", "Ga", "Ga", "Ga", "Ga", "Ga", "Ga", "Ga", "N", "N", "N", "N", "N", "N", "N", "Ga", "Ga", "Ga", "Ga", "Ga", "Ga", "Ga", "N", "N", "N", "N", "N", "N", "N", "H", "H", "H", "H", "H", "H", "H", "H", "H", "H", "H", "H", "H", "H", "Pd", "Pd", "Pd", "Pd", "Pd", "Pd", "Pd", "Pd", "Pd", "H", "H", "H", "H", "Pd", "Pd", "Pd", "Pd", "Pd", "Pd", "Pd", "Pd", "Pd", "H", "H", "H", "H", "H", "H", "H", "H", "H", "Pd", "Pd", "Pd", "Pd", "Pd", "Pd", "Pd", "Pd", "Pd", "H", "H", "H", "H", "H", "H", "H", "H", "H"], "cartesian_positions_angstrom": [[1.524, 6.571, -15.619], [-1.166, 7.489, -15.573], [-0.614, 4.712, -15.589], [4.185, 5.658, -15.568], [-2.748, 2.902, -15.581], [-0.089, 1.975, -15.56], [2.04, 3.818, -15.502], [-5.408, 3.821, -15.538], [-3.273, 5.637, -15.485], [0.993, 5.08, -14.639], [3.642, 4.132, -14.682], [-3.778, 4.281, -14.144], [1.49, 2.261, -14.597], [5.821, 5.827, -13.999], [-1.112, 3.182, -13.958], [-0.026, 6.182, -13.188], [-4.354, 2.618, -13.161], [2.609, 5.374, -13.135], [-1.658, 1.666, -13.107], [-7.034, 3.476, -13.079], [0.453, 3.458, -13.036], [-2.22, 4.369, -13.011], [-2.797, 7.19, -12.983], [-4.863, 5.297, -12.965], [-1.613, 5.968, -12.588], [-5.936, 2.186, -12.474], [-3.308, 1.41, -12.436], [2.044, 3.898, -12.39], [6.352, 5.505, -10.765], [-1.589, 2.776, -10.765], [-3.208, 5.524, -10.752], [0.004, 5.516, -10.724], [1.599, 2.732, -10.692], [3.199, 5.503, -10.675], [-4.772, 2.769, -10.674], [0.002, 3.678, -10.064], [-6.389, 3.661, -10.058], [-1.591, 0.926, -10.068], [-3.177, 3.684, -10.058], [-1.597, 6.434, -10.057], [1.594, 6.436, -10.05], [3.186, 3.668, -10.02], [-1.596, 6.44, -8.102], [-0.002, 3.68, -8.093], [-1.591, 0.921, -8.1], [-3.181, 3.682, -8.092], [-6.385, 3.674, -8.089], [1.592, 6.437, -8.089], [3.194, 3.674, -8.073], [-4.782, 2.76, -7.47], [-1.592, 2.757, -7.464], [1.59, 2.755, -7.463], [-0.003, 5.52, -7.464], [3.191, 5.522, -7.464], [6.372, 5.517, -7.463], [-3.183, 5.517, -7.456], [-4.782, 2.761, -5.508], [-3.185, 5.521, -5.502], [-1.594, 2.76, -5.506], [-0.0, 5.521, -5.506], [-0.0, -0.002, -5.506], [1.593, 2.76, -5.504], [3.191, 5.524, -5.505], [-6.377, 3.679, -4.874], [3.188, 3.68, -4.874], [-3.189, 3.679, -4.873], [-1.593, 6.442, -4.871], [-1.593, 0.919, -4.873], [-0.001, 3.68, -4.874], [1.594, 6.442, -4.874], [-6.377, 3.682, -2.917], [3.188, 3.682, -2.917], [-3.188, 3.682, -2.917], [-1.594, 6.443, -2.917], [-1.594, 0.92, -2.917], [0.0, 3.682, -2.917], [1.594, 6.443, -2.917], [-4.783, 2.761, -2.277], [-3.188, 5.522, -2.277], [-1.594, 2.761, -2.277], [0.0, 5.522, -2.277], [0.0, 0.0, -2.277], [1.594, 2.761, -2.277], [3.188, 5.522, -2.277], [-4.783, 2.761, -0.32], [-3.188, 5.522, -0.32], [-1.594, 2.761, -0.32], [0.0, 5.522, -0.32], [0.0, 0.0, -0.32], [1.594, 2.761, -0.32], [3.188, 5.522, -0.32], [-6.377, 3.682, 0.32], [3.188, 3.682, 0.32], [-3.188, 3.682, 0.32], [-1.594, 6.443, 0.32], [-1.594, 0.92, 0.32], [0.0, 3.682, 0.32], [1.594, 6.443, 0.32], [-6.377, 3.682, 2.277], [3.188, 3.682, 2.277], [-3.188, 3.682, 2.277], [-1.594, 6.443, 2.277], [-1.594, 0.92, 2.277], [0.0, 3.682, 2.277], [1.594, 6.443, 2.277], [-4.783, 2.761, 2.917], [-3.188, 5.522, 2.917], [-1.594, 2.761, 2.917], [0.0, 5.522, 2.917], [0.0, 0.0, 2.917], [1.594, 2.761, 2.917], [3.188, 5.522, 2.917], [-4.782, 2.762, 4.864], [-3.191, 5.527, 4.868], [-1.594, 2.764, 4.864], [-0.0, 5.526, 4.864], [0.002, 0.003, 4.865], [1.599, 2.766, 4.868], [3.19, 5.52, 4.868], [-6.376, 3.683, 5.507], [3.189, 3.684, 5.52], [-3.19, 3.682, 5.506], [-1.593, 6.446, 5.507], [-1.593, 0.923, 5.508], [-0.002, 3.686, 5.507], [1.593, 6.444, 5.508], [-3.188, 3.693, 7.451], [-6.381, 3.694, 7.453], [1.602, 6.446, 7.454], [-1.596, 6.439, 7.451], [-1.603, 0.92, 7.453], [0.006, 3.681, 7.453], [3.187, 3.688, 7.484], [-3.177, 5.52, 8.098], [-1.597, 8.283, 8.101], [1.582, 2.759, 8.106], [-4.786, 2.768, 8.103], [-1.595, 2.764, 8.099], [3.185, 5.54, 8.11], [0.005, 5.526, 8.108], [-0.003, 0.006, 10.036], [-4.782, 2.767, 10.038], [-1.596, 2.767, 10.032], [0.002, 5.524, 10.046], [-3.252, 5.567, 10.07], [1.656, 2.802, 10.079], [3.186, 5.455, 10.086], [3.188, 3.684, 10.665], [-6.382, 3.686, 10.639], [-3.188, 3.691, 10.633], [-1.596, 0.929, 10.643], [-1.594, 6.445, 10.64], [-0.005, 3.681, 10.649], [1.595, 6.454, 10.661], [-3.195, 3.699, 11.659], [-6.375, 3.684, 11.668], [-1.582, 0.927, 11.67], [-1.596, 6.448, 11.667], [-0.012, 3.68, 11.676], [1.596, 6.455, 11.69], [-0.693, 7.645, 13.435], [-4.941, 3.921, 13.431], [-2.84, 5.81, 13.43], [-0.19, 4.949, 13.48], [2.418, 4.044, 13.492], [0.306, 2.178, 13.497], [4.531, 5.818, 13.543], [-2.345, 3.048, 13.486], [3.503, 2.768, 14.17], [5.643, 4.601, 14.228], [1.383, 0.934, 14.223], [0.348, 6.444, 14.267], [-3.919, 2.74, 14.276], [-1.793, 4.594, 14.246], [2.966, 5.527, 14.353], [0.85, 3.696, 14.322], [-1.27, 1.843, 14.319], [1.965, 6.688, 15.528], [-4.969, 4.017, 15.844], [-2.875, 5.857, 15.875], [-0.753, 7.658, 15.856], [4.05, 4.303, 16.691], [1.385, 5.217, 16.699], [1.913, 2.466, 16.651], [-1.265, 6.122, 16.705], [-0.739, 3.379, 16.673], [-0.207, 0.63, 16.671], [-3.385, 4.304, 16.707], [-2.862, 1.542, 16.692], [-5.513, 2.456, 16.651], [5.508, 4.763, 17.817], [2.747, 5.521, 17.981], [3.412, 2.841, 17.652], [0.319, 6.415, 18.252], [0.797, 3.723, 17.642], [1.186, 0.871, 18.051], [-1.629, 4.51, 17.854], [-1.314, 1.884, 17.663], [-3.758, 2.578, 18.05], [2.47, 3.974, 19.092], [-0.211, 4.901, 19.153], [0.336, 2.15, 19.114], [-2.841, 5.828, 19.203], [-2.321, 3.068, 19.125], [4.6, 5.824, 19.113], [-4.984, 3.992, 19.16], [1.93, 6.752, 19.13], [-0.726, 7.68, 19.098], [4.028, 4.309, 20.017], [1.361, 5.202, 20.763], [1.855, 2.366, 20.117], [-1.238, 6.035, 20.619], [-0.698, 3.349, 20.598], [-0.249, 0.596, 20.663], [-3.396, 4.29, 20.019], [-2.834, 1.524, 20.694], [-5.484, 2.395, 20.736]]}, "structure_relaxed_in_r2scan": {"lattice_angstrom": [[6.377, 5.523, 0.0], [-7.971, 2.761, 0.0], [1.406, -1.085, 37.109]], "species": ["Pd", "Pd", "Pd", "Pd", "Pd", "Pd", "Pd", "Pd", "Pd", "H", "H", "H", "H", "H", "H", "Pd", "Pd", "Pd", "Pd", "Pd", "Pd", "Pd", "Pd", "Pd", "H", "H", "H", "H", "Ga", "Ga", "Ga", "Ga", "Ga", "Ga", "Ga", "N", "N", "N", "N", "N", "N", "N", "Ga", "Ga", "Ga", "Ga", "Ga", "Ga", "Ga", "N", "N", "N", "N", "N", "N", "N", "Ga", "Ga", "Ga", "Ga", "Ga", "Ga", "Ga", "N", "N", "N", "N", "N", "N", "N", "Ga", "Ga", "Ga", "Ga", "Ga", "Ga", "Ga", "N", "N", "N", "N", "N", "N", "N", "Ga", "Ga", "Ga", "Ga", "Ga", "Ga", "Ga", "N", "N", "N", "N", "N", "N", "N", "Ga", "Ga", "Ga", "Ga", "Ga", "Ga", "Ga", "N", "N", "N", "N", "N", "N", "N", "Ga", "Ga", "Ga", "Ga", "Ga", "Ga", "Ga", "N", "N", "N", "N", "N", "N", "N", "Ga", "Ga", "Ga", "Ga", "Ga", "Ga", "Ga", "N", "N", "N", "N", "N", "N", "N", "Ga", "Ga", "Ga", "Ga", "Ga", "Ga", "Ga", "N", "N", "N", "N", "N", "N", "N", "H", "H", "H", "H", "H", "H", "H", "H", "H", "H", "H", "H", "H", "H", "Pd", "Pd", "Pd", "Pd", "Pd", "Pd", "Pd", "Pd", "Pd", "H", "H", "H", "H", "Pd", "Pd", "Pd", "Pd", "Pd", "Pd", "Pd", "Pd", "Pd", "H", "H", "H", "H", "H", "H", "H", "H", "H", "Pd", "Pd", "Pd", "Pd", "Pd", "Pd", "Pd", "Pd", "Pd", "H", "H", "H", "H", "H", "H", "H", "H", "H"], "cartesian_positions_angstrom": [[1.527, 6.569, -15.578], [-1.17, 7.473, -15.571], [-0.614, 4.712, -15.552], [4.194, 5.662, -15.51], [-2.743, 2.88, -15.566], [-0.075, 1.967, -15.552], [2.05, 3.813, -15.52], [-5.393, 3.806, -15.523], [-3.259, 5.636, -15.468], [0.986, 5.123, -14.608], [3.662, 4.149, -14.68], [-3.781, 4.36, -14.138], [1.499, 2.2, -14.594], [5.807, 5.811, -14.051], [-1.087, 3.247, -14.037], [-0.055, 6.2, -13.182], [-4.361, 2.607, -13.167], [2.596, 5.37, -13.128], [-1.68, 1.694, -13.144], [-7.064, 3.47, -13.113], [0.429, 3.46, -13.052], [-2.245, 4.378, -13.062], [-2.823, 7.186, -12.96], [-4.898, 5.309, -12.997], [-1.629, 5.967, -12.631], [-5.912, 2.233, -12.518], [-3.276, 1.402, -12.47], [2.003, 3.88, -12.389], [6.348, 5.506, -10.78], [-1.583, 2.781, -10.789], [-3.215, 5.529, -10.786], [0.003, 5.526, -10.728], [1.599, 2.73, -10.71], [3.199, 5.496, -10.68], [-4.764, 2.766, -10.679], [0.005, 3.682, -10.064], [-6.388, 3.657, -10.062], [-1.594, 0.932, -10.069], [-3.173, 3.691, -10.064], [-1.604, 6.434, -10.06], [1.598, 6.439, -10.049], [3.184, 3.666, -10.014], [-1.6, 6.441, -8.111], [-0.0, 3.681, -8.101], [-1.59, 0.924, -8.107], [-3.178, 3.686, -8.103], [-6.385, 3.674, -8.097], [1.594, 6.437, -8.093], [3.194, 3.671, -8.077], [-4.78, 2.762, -7.469], [-1.592, 2.76, -7.462], [1.589, 2.753, -7.459], [-0.003, 5.521, -7.463], [3.193, 5.522, -7.46], [6.372, 5.518, -7.462], [-3.182, 5.517, -7.45], [-4.781, 2.761, -5.511], [-3.186, 5.52, -5.502], [-1.594, 2.76, -5.508], [-0.001, 5.522, -5.509], [-0.001, -0.003, -5.508], [1.592, 2.758, -5.506], [3.19, 5.523, -5.507], [-6.376, 3.679, -4.871], [3.188, 3.68, -4.871], [-3.188, 3.679, -4.869], [-1.593, 6.442, -4.868], [-1.593, 0.92, -4.869], [-0.0, 3.681, -4.87], [1.594, 6.443, -4.872], [-6.377, 3.682, -2.917], [3.188, 3.682, -2.917], [-3.188, 3.682, -2.917], [-1.594, 6.443, -2.917], [-1.594, 0.92, -2.917], [0.0, 3.682, -2.917], [1.594, 6.443, -2.917], [-4.783, 2.761, -2.277], [-3.188, 5.522, -2.277], [-1.594, 2.761, -2.277], [0.0, 5.522, -2.277], [0.0, 0.0, -2.277], [1.594, 2.761, -2.277], [3.188, 5.522, -2.277], [-4.783, 2.761, -0.32], [-3.188, 5.522, -0.32], [-1.594, 2.761, -0.32], [0.0, 5.522, -0.32], [0.0, 0.0, -0.32], [1.594, 2.761, -0.32], [3.188, 5.522, -0.32], [-6.377, 3.682, 0.32], [3.188, 3.682, 0.32], [-3.188, 3.682, 0.32], [-1.594, 6.443, 0.32], [-1.594, 0.92, 0.32], [0.0, 3.682, 0.32], [1.594, 6.443, 0.32], [-6.377, 3.682, 2.277], [3.188, 3.682, 2.277], [-3.188, 3.682, 2.277], [-1.594, 6.443, 2.277], [-1.594, 0.92, 2.277], [0.0, 3.682, 2.277], [1.594, 6.443, 2.277], [-4.783, 2.761, 2.917], [-3.188, 5.522, 2.917], [-1.594, 2.761, 2.917], [0.0, 5.522, 2.917], [0.0, 0.0, 2.917], [1.594, 2.761, 2.917], [3.188, 5.522, 2.917], [-4.783, 2.762, 4.866], [-3.192, 5.526, 4.871], [-1.594, 2.763, 4.865], [-0.0, 5.525, 4.865], [0.001, 0.002, 4.866], [1.597, 2.765, 4.871], [3.189, 5.521, 4.871], [-6.376, 3.682, 5.508], [3.188, 3.684, 5.521], [-3.189, 3.681, 5.508], [-1.592, 6.446, 5.508], [-1.592, 0.924, 5.507], [-0.002, 3.686, 5.508], [1.593, 6.446, 5.508], [-3.188, 3.691, 7.455], [-6.381, 3.691, 7.455], [1.602, 6.447, 7.456], [-1.597, 6.44, 7.455], [-1.601, 0.923, 7.455], [0.005, 3.682, 7.455], [3.188, 3.687, 7.488], [-3.176, 5.518, 8.102], [-1.596, 8.284, 8.104], [1.581, 2.758, 8.102], [-4.785, 2.767, 8.109], [-1.594, 2.766, 8.105], [3.188, 5.543, 8.107], [0.005, 5.527, 8.11], [-0.002, 0.008, 10.038], [-4.781, 2.766, 10.045], [-1.595, 2.768, 10.038], [0.0, 5.524, 10.046], [-3.252, 5.565, 10.076], [1.658, 2.802, 10.077], [3.188, 5.455, 10.084], [3.188, 3.686, 10.647], [-6.38, 3.687, 10.636], [-3.186, 3.688, 10.639], [-1.594, 0.931, 10.639], [-1.594, 6.447, 10.636], [-0.001, 3.683, 10.642], [1.594, 6.45, 10.656], [-3.195, 3.693, 11.664], [-6.376, 3.686, 11.664], [-1.584, 0.93, 11.663], [-1.603, 6.459, 11.66], [0.005, 3.687, 11.668], [1.589, 6.445, 11.683], [-0.698, 7.656, 13.451], [-4.955, 3.976, 13.475], [-2.859, 5.825, 13.474], [-0.179, 4.916, 13.527], [2.448, 3.979, 13.567], [0.305, 2.148, 13.557], [4.568, 5.797, 13.582], [-2.325, 3.026, 13.534], [3.555, 2.76, 14.278], [5.697, 4.594, 14.231], [1.43, 0.922, 14.232], [0.381, 6.438, 14.288], [-3.892, 2.749, 14.286], [-1.758, 4.585, 14.239], [3.01, 5.508, 14.344], [0.879, 3.682, 14.303], [-1.241, 1.833, 14.317], [1.939, 6.68, 15.338], [-4.952, 4.044, 15.888], [-2.846, 5.833, 15.918], [-0.72, 7.659, 15.88], [4.066, 4.299, 16.719], [1.41, 5.199, 16.686], [1.914, 2.456, 16.651], [-1.244, 6.104, 16.685], [-0.718, 3.376, 16.665], [-0.198, 0.616, 16.655], [-3.36, 4.277, 16.704], [-2.847, 1.52, 16.677], [-5.497, 2.438, 16.66], [5.51, 4.774, 17.82], [2.855, 5.559, 17.863], [3.301, 2.936, 17.73], [0.348, 6.454, 18.166], [0.745, 3.795, 17.695], [1.332, 0.864, 18.097], [-1.679, 4.453, 17.948], [-1.331, 1.89, 17.551], [-3.858, 2.7, 18.131], [2.447, 3.952, 19.104], [-0.216, 4.87, 19.126], [0.312, 2.119, 19.111], [-2.843, 5.808, 19.206], [-2.337, 3.051, 19.125], [4.575, 5.801, 19.143], [-5.004, 3.959, 19.123], [1.911, 6.725, 19.123], [-0.762, 7.653, 19.082], [3.998, 4.244, 20.113], [1.319, 5.222, 20.627], [1.825, 2.386, 20.094], [-1.293, 6.041, 20.396], [-0.74, 3.362, 20.452], [-0.326, 0.62, 20.325], [-3.471, 4.331, 20.065], [-2.854, 1.501, 20.48], [-5.514, 2.336, 20.673]]}}, {"contact_face": "(311)", "contact_strains_percent": [-0.5, -4.8], "area_angstrom2": 52.8, "formula": "H42Ga54N54Pd36", "electron_barrier_eV": 0.68, "hole_barrier_eV": 2.47, "interface_energy_J_per_m2": 0.49, "rough_electron_barrier_at_the_opposite_face_eV": 0.72, "k_mesh": [6, 4, 1], "largest_force_eV_per_angstrom": 0.067, "relaxation_settled": true, "thickest_mixed_layer_angstrom": 0.0, "contact_atoms": 78, "contact_atoms_over_3.6_angstrom_from_the_semiconductors": 48, "structure_from_the_learned_potential": {"lattice_angstrom": [[4.783, 2.761, 0.0], [-4.783, 8.284, 0.0], [2.416, 0.243, 37.04]], "species": ["Pd", "Pd", "Pd", "Pd", "H", "H", "H", "H", "Pd", "Pd", "Pd", "Pd", "Pd", "Pd", "H", "H", "H", "H", "H", "H", "Pd", "Pd", "H", "H", "Ga", "Ga", "Ga", "Ga", "Ga", "Ga", "N", "N", "N", "N", "N", "N", "Ga", "Ga", "Ga", "Ga", "Ga", "Ga", "N", "N", "N", "N", "N", "N", "Ga", "Ga", "Ga", "Ga", "Ga", "Ga", "N", "N", "N", "N", "N", "N", "Ga", "Ga", "Ga", "Ga", "Ga", "Ga", "N", "N", "N", "N", "N", "N", "Ga", "Ga", "Ga", "Ga", "Ga", "Ga", "N", "N", "N", "N", "N", "N", "Ga", "Ga", "Ga", "Ga", "Ga", "Ga", "N", "N", "N", "N", "N", "N", "Ga", "Ga", "Ga", "Ga", "Ga", "Ga", "N", "N", "N", "N", "N", "N", "Ga", "Ga", "Ga", "Ga", "Ga", "Ga", "N", "N", "N", "N", "N", "N", "Ga", "Ga", "Ga", "Ga", "Ga", "Ga", "N", "N", "N", "N", "N", "N", "H", "H", "H", "H", "H", "Pd", "H", "H", "H", "H", "H", "H", "H", "H", "Pd", "Pd", "Pd", "Pd", "Pd", "Pd", "Pd", "H", "Pd", "Pd", "Pd", "Pd", "H", "H", "H", "H", "Pd", "Pd", "Pd", "Pd", "H", "H", "H", "H", "Pd", "Pd", "Pd", "Pd", "H", "H", "H", "H", "Pd", "Pd", "Pd", "Pd", "H", "H", "H", "H"], "cartesian_positions_angstrom": [[-2.047, 7.92, -15.741], [-0.689, 3.135, -15.738], [1.691, 4.516, -15.625], [0.366, 9.273, -15.654], [-3.856, 8.332, -15.356], [-0.158, 4.886, -15.347], [2.222, 6.276, -15.319], [-1.417, 9.706, -15.322], [-1.672, 5.462, -14.25], [1.208, 1.617, -14.249], [0.737, 6.819, -14.184], [3.635, 2.94, -14.201], [3.155, 5.521, -13.105], [-1.28, 8.496, -13.082], [2.551, 3.786, -13.056], [-1.827, 6.788, -13.065], [0.141, 2.363, -13.007], [0.521, 8.067, -12.902], [-3.026, 8.832, -12.962], [-1.104, 4.479, -12.87], [-3.65, 7.052, -12.835], [0.771, 4.12, -12.838], [1.318, 5.833, -12.843], [-0.626, 10.316, -12.754], [3.191, 5.519, -10.689], [-1.593, 8.279, -10.69], [1.561, 2.807, -10.7], [-3.21, 5.58, -10.693], [0.032, 10.983, -10.707], [0.035, 5.47, -10.685], [3.214, 3.651, -10.11], [1.591, 6.479, -10.099], [-1.56, 6.418, -10.093], [1.585, 0.95, -10.1], [-0.019, 3.666, -9.978], [-0.014, 9.19, -9.979], [3.195, 3.669, -8.107], [1.593, 6.451, -8.1], [1.59, 0.926, -8.103], [-1.586, 6.434, -8.097], [-0.003, 3.675, -8.038], [-0.003, 9.198, -8.043], [3.174, 5.508, -7.476], [-1.609, 8.273, -7.474], [0.006, 5.527, -7.466], [1.605, 2.756, -7.468], [0.003, 0.005, -7.468], [-3.178, 5.519, -7.465], [1.599, 8.282, -5.498], [-1.599, 8.28, -5.503], [3.184, 5.518, -5.504], [0.002, 5.526, -5.498], [0.001, 0.003, -5.5], [1.6, 2.759, -5.5], [-0.001, 9.202, -4.885], [-3.188, 9.203, -4.877], [1.596, 6.441, -4.877], [-1.593, 6.442, -4.877], [3.189, 3.68, -4.877], [-0.001, 3.679, -4.886], [0.0, 9.204, -2.917], [-3.188, 9.204, -2.917], [1.594, 6.443, -2.917], [-1.594, 6.443, -2.917], [3.188, 3.682, -2.917], [0.0, 3.682, -2.917], [1.594, 8.284, -2.277], [-1.594, 8.284, -2.277], [3.188, 5.522, -2.277], [0.0, 5.522, -2.277], [0.0, 0.0, -2.277], [1.594, 2.761, -2.277], [1.594, 8.284, -0.32], [-1.594, 8.284, -0.32], [3.188, 5.522, -0.32], [0.0, 5.522, -0.32], [0.0, 0.0, -0.32], [1.594, 2.761, -0.32], [0.0, 9.204, 0.32], [-3.188, 9.204, 0.32], [1.594, 6.443, 0.32], [-1.594, 6.443, 0.32], [3.188, 3.682, 0.32], [0.0, 3.682, 0.32], [0.0, 9.204, 2.277], [-3.188, 9.204, 2.277], [1.594, 6.443, 2.277], [-1.594, 6.443, 2.277], [3.188, 3.682, 2.277], [0.0, 3.682, 2.277], [1.594, 8.284, 2.917], [-1.594, 8.284, 2.917], [3.188, 5.522, 2.917], [0.0, 5.522, 2.917], [0.0, 0.0, 2.917], [1.594, 2.761, 2.917], [1.597, 8.288, 4.866], [-1.591, 8.284, 4.865], [3.187, 5.529, 4.864], [0.0, 5.529, 4.865], [0.003, -0.001, 4.864], [1.594, 2.763, 4.861], [0.001, 9.204, 5.516], [-3.186, 9.206, 5.507], [1.593, 6.448, 5.516], [-1.594, 6.445, 5.518], [3.189, 3.684, 5.501], [0.001, 3.686, 5.506], [3.19, 3.686, 7.436], [0.002, 3.697, 7.444], [-3.177, 9.204, 7.446], [0.003, 9.195, 7.462], [1.585, 6.456, 7.462], [-1.598, 6.445, 7.469], [-1.591, 2.766, 8.086], [-4.781, 8.288, 8.087], [1.594, 2.765, 8.096], [-0.001, 5.526, 8.119], [-1.594, 8.287, 8.121], [1.594, 8.288, 8.136], [-1.594, 2.774, 10.01], [-4.777, 8.283, 10.011], [1.587, 2.763, 10.027], [-0.048, 5.562, 10.079], [-1.587, 8.23, 10.082], [-3.14, 5.556, 10.106], [3.19, 3.687, 10.604], [1.601, 6.434, 10.63], [-0.008, 9.222, 10.638], [1.593, 0.922, 10.637], [-0.002, 3.688, 10.641], [-1.589, 6.451, 10.767], [3.193, 3.687, 11.642], [1.624, 6.402, 11.656], [-0.017, 9.255, 11.664], [1.576, 0.914, 11.665], [-0.02, 3.679, 11.668], [-1.514, 6.462, 13.106], [-2.102, 4.767, 13.315], [0.265, 6.153, 13.336], [-0.88, 8.134, 13.388], [-3.276, 6.779, 13.393], [0.263, 0.535, 13.518], [1.506, 3.922, 13.497], [-0.895, 2.51, 13.447], [2.653, 1.909, 13.517], [0.895, 7.841, 13.518], [0.881, 2.234, 13.737], [3.276, 3.599, 13.794], [-1.451, 3.739, 14.615], [0.886, 5.129, 14.652], [-3.899, 7.723, 14.775], [-1.501, 9.091, 14.765], [1.885, 6.348, 15.692], [-1.593, 6.273, 15.917], [0.754, 7.7, 16.201], [1.961, 2.95, 16.221], [-0.411, 1.594, 16.239], [2.681, 4.487, 16.98], [0.205, 3.33, 16.648], [-3.342, 6.679, 16.134], [-1.11, 7.987, 16.134], [0.491, 4.998, 17.463], [-1.874, 3.636, 17.457], [-0.456, 9.979, 17.421], [-2.819, 8.55, 17.376], [0.188, 0.665, 17.686], [2.527, 2.004, 17.677], [-1.176, 5.785, 17.78], [1.217, 7.142, 17.96], [2.858, 3.81, 18.75], [0.486, 2.38, 18.807], [-2.878, 5.983, 18.716], [-0.499, 7.331, 18.715], [-2.334, 7.777, 19.05], [0.056, 9.146, 19.038], [1.008, 4.176, 19.116], [-1.385, 2.816, 19.123], [-4.448, 8.0, 20.12], [-2.037, 9.343, 20.075], [-0.499, 4.746, 20.16], [1.897, 6.138, 20.141], [-0.16, 6.381, 21.014], [-2.601, 5.065, 20.867], [3.514, 2.985, 20.933], [1.012, 1.659, 20.513]]}, "structure_relaxed_in_r2scan": {"lattice_angstrom": [[4.783, 2.761, 0.0], [-4.783, 8.284, 0.0], [2.353, 0.198, 37.003]], "species": ["Pd", "Pd", "Pd", "Pd", "H", "H", "H", "H", "Pd", "Pd", "Pd", "Pd", "Pd", "Pd", "H", "H", "H", "H", "H", "H", "Pd", "Pd", "H", "H", "Ga", "Ga", "Ga", "Ga", "Ga", "Ga", "N", "N", "N", "N", "N", "N", "Ga", "Ga", "Ga", "Ga", "Ga", "Ga", "N", "N", "N", "N", "N", "N", "Ga", "Ga", "Ga", "Ga", "Ga", "Ga", "N", "N", "N", "N", "N", "N", "Ga", "Ga", "Ga", "Ga", "Ga", "Ga", "N", "N", "N", "N", "N", "N", "Ga", "Ga", "Ga", "Ga", "Ga", "Ga", "N", "N", "N", "N", "N", "N", "Ga", "Ga", "Ga", "Ga", "Ga", "Ga", "N", "N", "N", "N", "N", "N", "Ga", "Ga", "Ga", "Ga", "Ga", "Ga", "N", "N", "N", "N", "N", "N", "Ga", "Ga", "Ga", "Ga", "Ga", "Ga", "N", "N", "N", "N", "N", "N", "Ga", "Ga", "Ga", "Ga", "Ga", "Ga", "N", "N", "N", "N", "N", "N", "H", "H", "H", "H", "H", "Pd", "H", "H", "H", "H", "H", "H", "H", "H", "Pd", "Pd", "Pd", "Pd", "Pd", "Pd", "Pd", "H", "Pd", "Pd", "Pd", "Pd", "H", "H", "H", "H", "Pd", "Pd", "Pd", "Pd", "H", "H", "H", "H", "Pd", "Pd", "Pd", "Pd", "H", "H", "H", "H", "Pd", "Pd", "Pd", "Pd", "H", "H", "H", "H"], "cartesian_positions_angstrom": [[-2.038, 7.92, -15.746], [-0.584, 3.204, -15.766], [1.794, 4.62, -15.642], [0.336, 9.334, -15.667], [-3.862, 8.349, -15.456], [-0.069, 4.927, -15.361], [2.334, 6.374, -15.386], [-1.398, 9.775, -15.374], [-1.474, 5.543, -14.223], [1.105, 1.519, -14.26], [0.913, 6.935, -14.178], [3.499, 2.906, -14.094], [3.327, 5.591, -13.105], [-1.25, 8.461, -13.089], [2.702, 3.921, -12.917], [-1.865, 6.801, -13.03], [0.36, 2.452, -12.911], [0.581, 8.068, -12.802], [-2.988, 8.759, -12.98], [-0.884, 4.574, -12.797], [-3.658, 7.057, -12.853], [0.911, 4.196, -12.868], [1.557, 5.889, -12.919], [-0.634, 10.298, -12.693], [3.167, 5.51, -10.7], [-1.626, 8.266, -10.711], [1.532, 2.808, -10.73], [-3.25, 5.571, -10.736], [0.003, 10.969, -10.74], [0.008, 5.446, -10.733], [3.188, 3.64, -10.098], [1.558, 6.467, -10.103], [-1.59, 6.399, -10.1], [1.554, 0.944, -10.105], [-0.044, 3.656, -9.964], [-0.048, 9.179, -9.974], [3.178, 3.661, -8.122], [1.572, 6.446, -8.125], [1.57, 0.923, -8.126], [-1.603, 6.423, -8.123], [-0.019, 3.671, -8.046], [-0.021, 9.193, -8.057], [3.153, 5.503, -7.466], [-1.63, 8.264, -7.47], [-0.012, 5.525, -7.455], [1.589, 2.749, -7.454], [-0.012, 0.001, -7.457], [-3.195, 5.513, -7.458], [1.59, 8.277, -5.507], [-1.612, 8.274, -5.513], [3.17, 5.513, -5.511], [-0.008, 5.524, -5.505], [-0.008, 0.0, -5.506], [1.59, 2.753, -5.505], [-0.011, 9.198, -4.876], [-3.196, 9.199, -4.866], [1.586, 6.439, -4.865], [-1.603, 6.439, -4.866], [3.181, 3.677, -4.866], [-0.01, 3.676, -4.876], [0.0, 9.204, -2.917], [-3.188, 9.204, -2.917], [1.594, 6.443, -2.917], [-1.594, 6.443, -2.917], [3.188, 3.682, -2.917], [0.0, 3.682, -2.917], [1.594, 8.284, -2.277], [-1.594, 8.284, -2.277], [3.188, 5.522, -2.277], [0.0, 5.522, -2.277], [0.0, 0.0, -2.277], [1.594, 2.761, -2.277], [1.594, 8.284, -0.32], [-1.594, 8.284, -0.32], [3.188, 5.522, -0.32], [0.0, 5.522, -0.32], [0.0, 0.0, -0.32], [1.594, 2.761, -0.32], [0.0, 9.204, 0.32], [-3.188, 9.204, 0.32], [1.594, 6.443, 0.32], [-1.594, 6.443, 0.32], [3.188, 3.682, 0.32], [0.0, 3.682, 0.32], [0.0, 9.204, 2.277], [-3.188, 9.204, 2.277], [1.594, 6.443, 2.277], [-1.594, 6.443, 2.277], [3.188, 3.682, 2.277], [0.0, 3.682, 2.277], [1.594, 8.284, 2.917], [-1.594, 8.284, 2.917], [3.188, 5.522, 2.917], [0.0, 5.522, 2.917], [0.0, 0.0, 2.917], [1.594, 2.761, 2.917], [1.598, 8.287, 4.873], [-1.59, 8.282, 4.872], [3.188, 5.527, 4.87], [0.0, 5.528, 4.872], [0.004, -0.002, 4.87], [1.595, 2.762, 4.867], [0.003, 9.205, 5.511], [-3.184, 9.206, 5.504], [1.596, 6.447, 5.511], [-1.592, 6.445, 5.517], [3.192, 3.684, 5.5], [0.004, 3.686, 5.503], [3.195, 3.686, 7.446], [0.006, 3.698, 7.452], [-3.173, 9.203, 7.453], [0.007, 9.196, 7.469], [1.589, 6.455, 7.468], [-1.592, 6.446, 7.481], [-1.587, 2.766, 8.084], [-4.776, 8.289, 8.087], [1.598, 2.765, 8.09], [0.006, 5.524, 8.113], [-1.591, 8.291, 8.115], [1.596, 8.286, 8.124], [-1.591, 2.773, 10.018], [-4.772, 8.282, 10.021], [1.595, 2.764, 10.028], [-0.05, 5.568, 10.092], [-1.581, 8.224, 10.094], [-3.129, 5.559, 10.109], [3.196, 3.687, 10.584], [1.606, 6.437, 10.621], [0.0, 9.22, 10.63], [1.599, 0.925, 10.626], [0.004, 3.688, 10.62], [-1.586, 6.452, 10.737], [3.199, 3.689, 11.624], [1.625, 6.427, 11.649], [0.008, 9.232, 11.657], [1.572, 0.942, 11.654], [0.002, 3.658, 11.646], [-1.549, 6.467, 13.239], [-2.113, 4.764, 13.3], [0.218, 6.114, 13.323], [-0.88, 8.152, 13.381], [-3.336, 6.74, 13.372], [0.18, 0.554, 13.522], [1.456, 3.886, 13.411], [-0.88, 2.515, 13.381], [2.627, 1.965, 13.518], [0.878, 7.802, 13.478], [0.855, 2.22, 13.769], [3.223, 3.636, 13.792], [-1.508, 3.705, 14.578], [0.814, 5.065, 14.608], [-3.904, 7.733, 14.746], [-1.494, 9.125, 14.743], [1.761, 6.317, 15.45], [-1.642, 6.237, 15.969], [0.704, 7.68, 16.141], [1.955, 2.966, 16.204], [-0.428, 1.61, 16.206], [2.673, 4.464, 16.888], [0.205, 3.249, 16.751], [-3.387, 6.591, 16.065], [-1.091, 7.924, 16.049], [0.517, 5.057, 17.45], [-1.882, 3.696, 17.441], [-0.439, 10.016, 17.401], [-2.806, 8.589, 17.295], [0.223, 0.647, 17.673], [2.585, 1.976, 17.736], [-1.236, 5.435, 17.756], [1.243, 6.898, 18.128], [2.858, 3.848, 18.711], [0.478, 2.431, 18.734], [-2.874, 6.051, 18.67], [-0.462, 7.382, 18.658], [-2.308, 7.757, 18.958], [0.077, 9.165, 19.079], [1.064, 4.185, 19.122], [-1.348, 2.763, 19.142], [-4.536, 7.989, 20.132], [-2.094, 9.307, 19.981], [-0.394, 4.876, 20.15], [2.017, 6.227, 20.122], [-0.225, 6.367, 21.227], [-2.639, 5.008, 21.154], [3.564, 3.039, 21.159], [0.991, 1.716, 20.425]]}}, {"contact_face": "(111)", "contact_strains_percent": [-4.8, -4.8], "area_angstrom2": 26.4, "formula": "H22Ga27N27Pd20", "electron_barrier_eV": -0.93, "hole_barrier_eV": 4.08, "interface_energy_J_per_m2": 0.11, "rough_electron_barrier_at_the_opposite_face_eV": 1.55, "k_mesh": [6, 6, 1], "largest_force_eV_per_angstrom": 0.08, "relaxation_settled": true, "thickest_mixed_layer_angstrom": 0.0, "contact_atoms": 42, "contact_atoms_over_3.6_angstrom_from_the_semiconductors": 29, "structure_from_the_learned_potential": {"lattice_angstrom": [[4.783, 2.761, 0.0], [-4.783, 2.761, 0.0], [-2.505, 0.33, 37.406]], "species": ["Pd", "Pd", "Pd", "Pd", "H", "H", "Pd", "Pd", "Pd", "Pd", "H", "H", "Ga", "Ga", "Ga", "N", "N", "N", "Ga", "Ga", "Ga", "N", "N", "N", "Ga", "Ga", "Ga", "N", "N", "N", "Ga", "Ga", "Ga", "N", "N", "N", "Ga", "Ga", "Ga", "N", "N", "N", "Ga", "Ga", "Ga", "N", "N", "N", "Ga", "Ga", "Ga", "N", "N", "N", "Ga", "Ga", "Ga", "N", "N", "N", "Ga", "Ga", "Ga", "N", "N", "N", "H", "H", "H", "H", "H", "H", "Pd", "Pd", "Pd", "Pd", "H", "H", "H", "H", "Pd", "Pd", "Pd", "Pd", "H", "H", "H", "H", "Pd", "Pd", "Pd", "Pd", "H", "H", "H", "H"], "cartesian_positions_angstrom": [[-1.462, 1.85, -15.599], [0.932, 3.247, -15.552], [-1.452, 4.621, -15.606], [-3.841, 3.232, -15.541], [0.153, 4.581, -14.472], [-2.343, 2.892, -14.322], [-0.775, 3.249, -13.147], [-0.748, 0.486, -13.118], [1.635, 1.899, -13.093], [-3.148, 1.865, -12.957], [0.035, 1.868, -12.37], [3.221, 1.894, -12.342], [-1.618, 2.743, -10.733], [-4.76, 2.748, -10.716], [1.6, 2.777, -10.707], [-0.009, 3.671, -10.061], [1.597, 0.921, -10.05], [-1.583, 0.914, -10.051], [-0.002, 3.676, -8.095], [1.595, 0.916, -8.089], [-1.591, 0.918, -8.09], [1.594, 2.758, -7.464], [-0.0, -0.007, -7.463], [-1.594, 2.758, -7.461], [-1.593, 2.76, -5.503], [0.001, -0.001, -5.504], [1.594, 2.761, -5.505], [-3.188, 3.68, -4.872], [3.188, 3.679, -4.872], [0.0, 3.68, -4.872], [-3.188, 3.682, -2.917], [3.188, 3.682, -2.917], [0.0, 3.682, -2.917], [-1.594, 2.761, -2.277], [0.0, 0.0, -2.277], [1.594, 2.761, -2.277], [-1.594, 2.761, -0.32], [0.0, 0.0, -0.32], [1.594, 2.761, -0.32], [-3.188, 3.682, 0.32], [3.188, 3.682, 0.32], [0.0, 3.682, 0.32], [-3.188, 3.682, 2.277], [3.188, 3.682, 2.277], [0.0, 3.682, 2.277], [-1.594, 2.761, 2.917], [0.0, 0.0, 2.917], [1.594, 2.761, 2.917], [-1.594, 2.765, 4.856], [0.0, 0.004, 4.856], [1.594, 2.766, 4.856], [-3.189, 3.685, 5.513], [3.188, 3.685, 5.514], [-0.001, 3.685, 5.515], [1.593, 0.926, 7.444], [-0.0, 3.686, 7.446], [-1.595, 0.925, 7.446], [-1.596, 2.767, 8.116], [-0.001, 0.005, 8.117], [1.593, 2.765, 8.118], [-1.598, 2.767, 10.044], [0.0, 0.008, 10.046], [1.594, 2.765, 10.047], [-1.596, 0.926, 10.66], [-0.003, 3.687, 10.656], [1.593, 0.925, 10.676], [-0.001, 3.688, 11.684], [-1.596, 0.929, 11.691], [-3.188, 3.683, 11.707], [1.575, 3.659, 13.374], [-0.79, 5.03, 13.372], [-0.744, 2.377, 13.435], [3.2, 3.693, 14.221], [0.813, 5.075, 14.2], [0.818, 2.305, 14.323], [-1.593, 3.696, 14.312], [0.078, 0.903, 15.181], [-2.424, 2.356, 15.171], [2.362, 2.225, 15.645], [0.006, 3.641, 16.041], [-0.801, 2.302, 16.938], [-3.182, 3.682, 16.79], [1.607, 3.686, 16.881], [-0.8, 5.074, 16.814], [0.805, 2.132, 18.21], [-1.653, 3.498, 18.209], [3.225, 3.62, 18.188], [0.775, 5.088, 17.838], [-2.376, 2.223, 19.381], [0.025, 0.83, 19.285], [0.015, 3.606, 19.383], [2.412, 2.22, 19.297], [-0.796, 2.178, 20.913], [-3.095, 3.469, 20.765], [1.49, 3.553, 20.605], [-0.701, 4.83, 20.67]]}, "structure_relaxed_in_r2scan": {"lattice_angstrom": [[4.783, 2.761, 0.0], [-4.783, 2.761, 0.0], [-2.525, 0.306, 37.434]], "species": ["Pd", "Pd", "Pd", "Pd", "H", "H", "Pd", "Pd", "Pd", "Pd", "H", "H", "Ga", "Ga", "Ga", "N", "N", "N", "Ga", "Ga", "Ga", "N", "N", "N", "Ga", "Ga", "Ga", "N", "N", "N", "Ga", "Ga", "Ga", "N", "N", "N", "Ga", "Ga", "Ga", "N", "N", "N", "Ga", "Ga", "Ga", "N", "N", "N", "Ga", "Ga", "Ga", "N", "N", "N", "Ga", "Ga", "Ga", "N", "N", "N", "Ga", "Ga", "Ga", "N", "N", "N", "H", "H", "H", "H", "H", "H", "Pd", "Pd", "Pd", "Pd", "H", "H", "H", "H", "Pd", "Pd", "Pd", "Pd", "H", "H", "H", "H", "Pd", "Pd", "Pd", "Pd", "H", "H", "H", "H"], "cartesian_positions_angstrom": [[-1.479, 1.828, -15.578], [0.92, 3.22, -15.564], [-1.475, 4.59, -15.622], [-3.851, 3.203, -15.521], [0.122, 4.515, -14.585], [-2.352, 2.995, -14.392], [-0.753, 3.266, -13.165], [-0.698, 0.494, -13.126], [1.668, 1.94, -13.133], [-3.102, 1.88, -12.93], [0.072, 1.89, -12.43], [3.241, 1.92, -12.378], [-1.629, 2.739, -10.756], [-4.762, 2.749, -10.726], [1.596, 2.787, -10.728], [-0.018, 3.67, -10.052], [1.592, 0.93, -10.043], [-1.586, 0.915, -10.036], [-0.006, 3.678, -8.105], [1.593, 0.92, -8.099], [-1.595, 0.92, -8.096], [1.591, 2.761, -7.45], [-0.001, -0.003, -7.45], [-1.597, 2.761, -7.447], [-1.595, 2.761, -5.507], [-0.0, -0.002, -5.509], [1.592, 2.761, -5.509], [-3.19, 3.681, -4.858], [3.188, 3.68, -4.858], [-0.001, 3.681, -4.857], [-3.188, 3.682, -2.917], [3.188, 3.682, -2.917], [0.0, 3.682, -2.917], [-1.594, 2.761, -2.277], [0.0, 0.0, -2.277], [1.594, 2.761, -2.277], [-1.594, 2.761, -0.32], [0.0, 0.0, -0.32], [1.594, 2.761, -0.32], [-3.188, 3.682, 0.32], [3.188, 3.682, 0.32], [0.0, 3.682, 0.32], [-3.188, 3.682, 2.277], [3.188, 3.682, 2.277], [0.0, 3.682, 2.277], [-1.594, 2.761, 2.917], [0.0, 0.0, 2.917], [1.594, 2.761, 2.917], [-1.594, 2.763, 4.862], [0.0, 0.002, 4.862], [1.595, 2.764, 4.862], [-3.188, 3.684, 5.521], [3.189, 3.684, 5.524], [0.001, 3.684, 5.522], [1.595, 0.924, 7.461], [0.002, 3.686, 7.465], [-1.593, 0.925, 7.466], [-1.594, 2.768, 8.129], [0.004, 0.005, 8.13], [1.596, 2.763, 8.129], [-1.595, 2.768, 10.072], [0.008, 0.008, 10.074], [1.598, 2.764, 10.072], [-1.59, 0.926, 10.651], [0.002, 3.687, 10.652], [1.599, 0.928, 10.683], [0.005, 3.692, 11.682], [-1.593, 0.927, 11.686], [-3.185, 3.685, 11.718], [1.593, 3.687, 13.293], [-0.777, 5.052, 13.297], [-0.737, 2.391, 13.36], [3.207, 3.719, 14.142], [0.812, 5.091, 14.118], [0.818, 2.346, 14.257], [-1.583, 3.718, 14.226], [0.058, 0.943, 15.083], [-2.418, 2.38, 15.059], [2.336, 2.185, 15.404], [-0.033, 3.676, 16.025], [-0.88, 2.35, 16.922], [-3.252, 3.739, 16.698], [1.53, 3.731, 16.919], [-0.869, 5.118, 16.73], [0.932, 2.068, 18.202], [-1.531, 3.433, 18.365], [3.176, 3.679, 17.961], [0.692, 5.171, 17.754], [-2.332, 2.109, 19.443], [0.076, 0.728, 19.249], [0.057, 3.505, 19.424], [2.454, 2.111, 19.306], [-0.829, 2.125, 20.892], [-3.125, 3.456, 20.648], [1.53, 3.587, 20.703], [-0.721, 4.857, 20.481]]}}, {"contact_face": "(311)", "contact_strains_percent": [-0.5, -4.8], "area_angstrom2": 52.8, "formula": "H38Ga54N54Pd36", "electron_barrier_eV": 1.58, "hole_barrier_eV": 1.58, "interface_energy_J_per_m2": 0.89, "rough_electron_barrier_at_the_opposite_face_eV": 1.15, "k_mesh": [4, 4, 1], "largest_force_eV_per_angstrom": 0.069, "relaxation_settled": true, "thickest_mixed_layer_angstrom": 0.0, "contact_atoms": 74, "contact_atoms_over_3.6_angstrom_from_the_semiconductors": 46, "structure_from_the_learned_potential": {"lattice_angstrom": [[-3.188, 5.523, 0.0], [-6.377, -5.523, 0.0], [-2.069, -4.609, 36.44]], "species": ["H", "H", "H", "Pd", "Pd", "Pd", "Pd", "H", "H", "Pd", "Pd", "Pd", "Pd", "H", "H", "H", "Pd", "H", "H", "Pd", "Pd", "Pd", "Ga", "Ga", "Ga", "Ga", "Ga", "Ga", "N", "N", "N", "N", "N", "N", "Ga", "Ga", "Ga", "Ga", "Ga", "Ga", "N", "N", "N", "N", "N", "N", "Ga", "Ga", "Ga", "Ga", "Ga", "Ga", "N", "N", "N", "N", "N", "N", "Ga", "Ga", "Ga", "Ga", "Ga", "Ga", "N", "N", "N", "N", "N", "N", "Ga", "Ga", "Ga", "Ga", "Ga", "Ga", "N", "N", "N", "N", "N", "N", "Ga", "Ga", "Ga", "Ga", "Ga", "Ga", "N", "N", "N", "N", "N", "N", "Ga", "Ga", "Ga", "Ga", "Ga", "Ga", "N", "N", "N", "N", "N", "N", "Ga", "Ga", "Ga", "Ga", "Ga", "Ga", "N", "N", "N", "N", "N", "N", "Ga", "Ga", "Ga", "Ga", "Ga", "Ga", "N", "N", "N", "N", "N", "N", "H", "H", "H", "H", "Pd", "Pd", "H", "H", "H", "H", "Pd", "Pd", "H", "H", "H", "H", "Pd", "Pd", "Pd", "Pd", "H", "H", "H", "H", "Pd", "Pd", "Pd", "Pd", "H", "H", "H", "H", "Pd", "Pd", "Pd", "Pd", "H", "H", "H", "H", "Pd", "Pd", "Pd", "Pd", "H", "H", "H", "H", "Pd", "Pd", "Pd", "Pd"], "cartesian_positions_angstrom": [[-0.937, -0.408, -15.629], [-6.269, -3.133, -15.563], [-4.955, 2.312, -15.582], [-4.928, -1.964, -15.326], [-5.727, -4.843, -15.375], [-3.37, 3.471, -15.39], [-4.142, 0.718, -15.224], [-8.083, -1.171, -14.941], [-2.549, 1.534, -14.778], [-7.368, -2.698, -14.058], [-5.688, 2.757, -13.902], [-1.722, 0.077, -13.955], [-6.534, -0.03, -13.54], [-5.934, -1.806, -13.214], [-6.488, -4.774, -12.865], [-2.53, -1.194, -12.941], [-5.088, -3.531, -12.973], [-3.987, 3.494, -12.792], [-6.475, 1.562, -12.818], [-4.186, -0.839, -12.809], [-8.995, -0.873, -12.816], [-3.325, 1.918, -12.688], [-6.392, -0.022, -10.844], [-1.666, 2.773, -10.791], [-3.188, 0.019, -10.707], [-4.77, -2.739, -10.674], [-4.725, 2.721, -10.654], [-9.545, 0.001, -10.598], [-6.418, -1.853, -10.13], [-1.587, 0.929, -10.082], [-3.14, -1.855, -10.082], [-4.821, 0.881, -10.052], [-7.936, 0.923, -10.051], [-3.195, 3.686, -9.958], [-6.395, -1.842, -8.137], [-1.594, 0.928, -8.095], [-4.798, 0.903, -8.089], [-3.174, -1.846, -8.096], [-7.954, 0.918, -8.088], [-3.187, 3.677, -8.031], [-4.788, -2.752, -7.494], [-3.186, -0.003, -7.479], [-6.376, -5.511, -7.459], [-6.38, -0.018, -7.461], [-4.789, 2.744, -7.449], [-7.962, -2.767, -7.455], [-6.378, -0.006, -5.503], [-4.786, 2.756, -5.493], [-4.785, -2.758, -5.52], [-3.187, -0.002, -5.51], [-7.963, -2.763, -5.498], [0.001, 0.006, -5.5], [-7.969, 0.924, -4.879], [-3.193, -1.842, -4.879], [-6.374, -1.843, -4.872], [-4.782, 0.913, -4.875], [-3.187, 3.681, -4.878], [-1.598, 0.919, -4.874], [-7.971, 0.92, -2.917], [-3.188, -1.841, -2.917], [-6.377, -1.841, -2.917], [-4.783, 0.92, -2.917], [-3.188, 3.682, -2.917], [-1.594, 0.92, -2.917], [-6.377, 0.0, -2.277], [-4.783, 2.761, -2.277], [-4.783, -2.761, -2.277], [-3.188, 0.0, -2.277], [-7.971, -2.761, -2.277], [0.0, 0.0, -2.277], [-6.377, 0.0, -0.32], [-4.783, 2.761, -0.32], [-4.783, -2.761, -0.32], [-3.188, 0.0, -0.32], [-7.971, -2.761, -0.32], [0.0, 0.0, -0.32], [-7.971, 0.92, 0.32], [-3.188, -1.841, 0.32], [-6.377, -1.841, 0.32], [-4.783, 0.92, 0.32], [-3.188, 3.682, 0.32], [-1.594, 0.92, 0.32], [-7.971, 0.92, 2.277], [-3.188, -1.841, 2.277], [-6.377, -1.841, 2.277], [-4.783, 0.92, 2.277], [-3.188, 3.682, 2.277], [-1.594, 0.92, 2.277], [-6.377, 0.0, 2.917], [-4.783, 2.761, 2.917], [-4.783, -2.761, 2.917], [-3.188, 0.0, 2.917], [-7.971, -2.761, 2.917], [0.0, 0.0, 2.917], [-6.377, 0.003, 4.867], [-4.782, 2.764, 4.868], [-4.784, -2.758, 4.869], [-3.187, 0.004, 4.867], [-7.968, -2.758, 4.866], [0.002, 0.003, 4.869], [-7.969, 0.923, 5.512], [-3.19, -1.838, 5.505], [-6.378, -1.836, 5.511], [-4.783, 0.922, 5.508], [-3.187, 3.682, 5.506], [-1.593, 0.924, 5.505], [-3.196, -1.833, 7.452], [-4.786, 0.917, 7.456], [-3.176, 3.683, 7.456], [-7.966, 0.926, 7.464], [-1.587, 0.931, 7.456], [-6.386, -1.836, 7.464], [-4.784, 2.765, 8.081], [-3.184, 0.008, 8.091], [-4.789, -2.754, 8.1], [-9.562, 0.0, 8.094], [-1.594, 2.762, 8.117], [-6.376, 0.003, 8.119], [-4.784, 2.769, 10.01], [-3.132, 0.039, 10.041], [-0.023, 0.019, 10.045], [-4.838, -2.726, 10.054], [-6.38, -0.04, 10.084], [-7.932, -2.784, 10.102], [-3.2, -1.827, 10.579], [-4.766, 0.928, 10.609], [-7.972, 0.94, 10.614], [-3.188, 3.68, 10.61], [-1.574, 0.912, 10.705], [-6.388, -1.837, 10.741], [-3.215, -1.826, 11.606], [-4.717, 0.952, 11.639], [-8.009, 0.952, 11.637], [-3.197, 3.692, 11.634], [-1.285, 0.856, 12.899], [-6.693, -1.897, 12.929], [-1.816, 2.549, 13.019], [-7.386, -0.284, 13.056], [-2.65, -0.28, 13.167], [-6.575, 2.476, 13.144], [-5.1, 3.595, 13.5], [-5.956, 0.827, 13.516], [-3.624, 4.718, 13.503], [-5.13, -0.879, 13.887], [-5.889, -3.832, 14.064], [-4.368, 1.876, 13.788], [-8.559, -0.042, 14.364], [-4.486, -2.687, 14.465], [-3.594, 0.045, 14.626], [-2.766, 2.755, 14.508], [-2.795, -1.802, 15.676], [-6.732, 0.905, 15.677], [-2.04, 0.901, 15.449], [-7.647, -1.89, 15.375], [-5.24, 2.029, 15.989], [-6.147, -0.818, 15.786], [-1.251, -0.722, 15.973], [-6.855, -3.556, 15.708], [-5.298, -2.616, 16.783], [-9.274, 0.1, 16.782], [-4.405, 0.221, 16.858], [-3.68, 2.927, 16.846], [-7.756, 1.211, 17.094], [-8.483, -1.549, 17.163], [-3.754, -1.523, 17.167], [-2.868, 1.254, 17.247], [-7.736, -3.415, 18.249], [-2.042, -0.613, 18.22], [-6.936, -0.672, 18.161], [-6.03, 2.122, 18.251], [-0.536, 0.466, 18.553], [-4.533, 3.219, 18.547], [-6.16, -2.328, 18.439], [-5.396, 0.427, 18.422], [-3.593, 1.384, 19.567], [-4.564, -1.456, 19.392], [-2.925, 4.133, 19.617], [-5.484, -4.255, 19.56], [-2.997, -0.328, 19.805], [-3.817, -3.11, 19.784], [-2.15, 2.449, 19.92], [-7.768, -0.319, 19.833]]}, "structure_relaxed_in_r2scan": {"lattice_angstrom": [[-3.188, 5.523, 0.0], [-6.377, -5.523, 0.0], [-2.032, -4.58, 36.427]], "species": ["H", "H", "H", "Pd", "Pd", "Pd", "Pd", "H", "H", "Pd", "Pd", "Pd", "Pd", "H", "H", "H", "Pd", "H", "H", "Pd", "Pd", "Pd", "Ga", "Ga", "Ga", "Ga", "Ga", "Ga", "N", "N", "N", "N", "N", "N", "Ga", "Ga", "Ga", "Ga", "Ga", "Ga", "N", "N", "N", "N", "N", "N", "Ga", "Ga", "Ga", "Ga", "Ga", "Ga", "N", "N", "N", "N", "N", "N", "Ga", "Ga", "Ga", "Ga", "Ga", "Ga", "N", "N", "N", "N", "N", "N", "Ga", "Ga", "Ga", "Ga", "Ga", "Ga", "N", "N", "N", "N", "N", "N", "Ga", "Ga", "Ga", "Ga", "Ga", "Ga", "N", "N", "N", "N", "N", "N", "Ga", "Ga", "Ga", "Ga", "Ga", "Ga", "N", "N", "N", "N", "N", "N", "Ga", "Ga", "Ga", "Ga", "Ga", "Ga", "N", "N", "N", "N", "N", "N", "Ga", "Ga", "Ga", "Ga", "Ga", "Ga", "N", "N", "N", "N", "N", "N", "H", "H", "H", "H", "Pd", "Pd", "H", "H", "H", "H", "Pd", "Pd", "H", "H", "H", "H", "Pd", "Pd", "Pd", "Pd", "H", "H", "H", "H", "Pd", "Pd", "Pd", "Pd", "H", "H", "H", "H", "Pd", "Pd", "Pd", "Pd", "H", "H", "H", "H", "Pd", "Pd", "Pd", "Pd", "H", "H", "H", "H", "Pd", "Pd", "Pd", "Pd"], "cartesian_positions_angstrom": [[-1.032, -0.475, -15.928], [-6.411, -3.084, -15.651], [-5.072, 2.643, -15.755], [-4.971, -2.025, -15.312], [-5.724, -4.866, -15.346], [-3.391, 3.437, -15.35], [-4.163, 0.674, -15.216], [-8.183, -1.134, -15.048], [-2.555, 1.62, -14.922], [-7.388, -2.723, -14.01], [-5.712, 2.653, -13.952], [-1.735, 0.083, -13.983], [-6.521, -0.06, -13.455], [-5.88, -1.825, -13.322], [-6.552, -4.79, -12.97], [-2.483, -1.256, -13.097], [-5.088, -3.548, -12.975], [-3.912, 3.476, -12.538], [-6.505, 1.584, -12.791], [-4.124, -0.868, -12.856], [-9.016, -0.859, -12.83], [-3.334, 1.913, -12.698], [-6.389, -0.02, -10.84], [-1.662, 2.773, -10.83], [-3.185, 0.026, -10.748], [-4.758, -2.738, -10.695], [-4.706, 2.725, -10.647], [-9.534, 0.001, -10.609], [-6.407, -1.852, -10.13], [-1.58, 0.931, -10.085], [-3.128, -1.848, -10.086], [-4.816, 0.883, -10.047], [-7.929, 0.929, -10.037], [-3.175, 3.687, -9.942], [-6.39, -1.841, -8.147], [-1.59, 0.931, -8.112], [-4.793, 0.904, -8.092], [-3.168, -1.839, -8.109], [-7.95, 0.924, -8.089], [-3.175, 3.681, -8.029], [-4.78, -2.745, -7.486], [-3.18, 0.001, -7.474], [-6.372, -5.505, -7.45], [-6.376, -0.018, -7.455], [-4.784, 2.747, -7.446], [-7.952, -2.767, -7.446], [-6.377, -0.008, -5.504], [-4.787, 2.755, -5.496], [-4.783, -2.755, -5.522], [-3.186, -0.001, -5.513], [-7.962, -2.765, -5.499], [0.001, 0.007, -5.5], [-7.967, 0.926, -4.874], [-3.19, -1.84, -4.873], [-6.373, -1.844, -4.866], [-4.782, 0.913, -4.871], [-3.187, 3.682, -4.873], [-1.597, 0.918, -4.867], [-7.971, 0.92, -2.917], [-3.188, -1.841, -2.917], [-6.377, -1.841, -2.917], [-4.783, 0.92, -2.917], [-3.188, 3.682, -2.917], [-1.594, 0.92, -2.917], [-6.377, 0.0, -2.277], [-4.783, 2.761, -2.277], [-4.783, -2.761, -2.277], [-3.188, 0.0, -2.277], [-7.971, -2.761, -2.277], [0.0, 0.0, -2.277], [-6.377, 0.0, -0.32], [-4.783, 2.761, -0.32], [-4.783, -2.761, -0.32], [-3.188, 0.0, -0.32], [-7.971, -2.761, -0.32], [0.0, 0.0, -0.32], [-7.971, 0.92, 0.32], [-3.188, -1.841, 0.32], [-6.377, -1.841, 0.32], [-4.783, 0.92, 0.32], [-3.188, 3.682, 0.32], [-1.594, 0.92, 0.32], [-7.971, 0.92, 2.277], [-3.188, -1.841, 2.277], [-6.377, -1.841, 2.277], [-4.783, 0.92, 2.277], [-3.188, 3.682, 2.277], [-1.594, 0.92, 2.277], [-6.377, 0.0, 2.917], [-4.783, 2.761, 2.917], [-4.783, -2.761, 2.917], [-3.188, 0.0, 2.917], [-7.971, -2.761, 2.917], [0.0, 0.0, 2.917], [-6.38, -0.004, 4.875], [-4.784, 2.758, 4.876], [-4.787, -2.765, 4.876], [-3.189, -0.002, 4.875], [-7.971, -2.765, 4.874], [0.001, -0.003, 4.877], [-7.97, 0.918, 5.514], [-3.192, -1.844, 5.508], [-6.379, -1.843, 5.513], [-4.786, 0.915, 5.508], [-3.189, 3.677, 5.508], [-1.594, 0.917, 5.507], [-3.198, -1.842, 7.464], [-4.786, 0.908, 7.464], [-3.176, 3.674, 7.466], [-7.967, 0.917, 7.476], [-1.589, 0.923, 7.468], [-6.386, -1.847, 7.475], [-4.785, 2.756, 8.085], [-3.185, -0.001, 8.098], [-4.789, -2.763, 8.11], [-9.563, -0.009, 8.099], [-1.594, 2.754, 8.122], [-6.376, -0.006, 8.119], [-4.79, 2.752, 10.016], [-3.132, 0.028, 10.056], [-0.031, 0.007, 10.058], [-4.847, -2.735, 10.078], [-6.384, -0.069, 10.09], [-7.924, -2.793, 10.122], [-3.199, -1.84, 10.59], [-4.774, 0.912, 10.609], [-7.973, 0.922, 10.614], [-3.194, 3.665, 10.611], [-1.578, 0.903, 10.709], [-6.388, -1.85, 10.768], [-3.186, -1.835, 11.616], [-4.753, 0.935, 11.638], [-7.996, 0.927, 11.636], [-3.227, 3.677, 11.634], [-1.272, 0.797, 12.928], [-6.778, -1.922, 13.046], [-1.837, 2.488, 13.008], [-7.349, -0.2, 13.095], [-2.591, -0.33, 13.187], [-6.546, 2.442, 13.18], [-5.101, 3.574, 13.558], [-5.93, 0.804, 13.589], [-3.657, 4.683, 13.542], [-5.084, -0.814, 13.932], [-5.859, -3.893, 14.064], [-4.344, 1.808, 13.877], [-8.541, -0.06, 14.406], [-4.47, -2.714, 14.522], [-3.561, -0.001, 14.7], [-2.763, 2.7, 14.541], [-3.168, -1.653, 15.411], [-6.74, 0.902, 15.678], [-2.132, 1.093, 15.36], [-7.372, -1.972, 14.681], [-5.24, 1.993, 16.055], [-6.12, -0.817, 15.904], [-1.212, -0.756, 16.042], [-6.836, -3.565, 15.75], [-5.441, -2.736, 16.75], [-9.188, 0.096, 16.459], [-4.52, 0.4, 16.888], [-3.682, 3.115, 16.8], [-7.745, 1.161, 17.145], [-8.466, -1.586, 17.26], [-3.705, -1.562, 17.248], [-2.84, 1.228, 17.275], [-7.834, -3.161, 18.17], [-2.093, -0.411, 17.696], [-6.844, -0.652, 17.63], [-5.942, 2.162, 17.834], [-0.522, 0.44, 18.604], [-4.499, 3.186, 18.593], [-6.124, -2.363, 18.481], [-5.381, 0.416, 18.479], [-3.565, 1.394, 19.586], [-4.43, -1.547, 18.98], [-3.255, 4.38, 19.433], [-5.535, -4.244, 19.503], [-2.97, -0.325, 19.838], [-3.767, -3.096, 19.845], [-2.1, 2.428, 19.925], [-7.763, -0.324, 19.914]]}}], "notes_on_the_results": {"notes": ["at electron barriers under 0.29 eV the Fermi level is inside r²SCAN's own conduction band, whose electrons may hold the barrier up", "the search could add or remove atoms at the chemical potentials given, as if from a reservoir, and the interface energy includes what that gained; had the two crystals been their only source, with pure elements left over, the same cells would give 0.47 J/m², or less if those elements reacted in turn"]}, "run_times": ["structure search with the learned potential PET-MAD, 6 runs (96 to 217 atoms): 569 to 1,308 s each on 16 vCPUs (AMD EPYC).", "r²SCAN relaxation in our DFT code, 4 runs (96 to 217 atoms): 209 to 360 s each on 16 vCPUs (AMD EPYC, Intel Xeon).", "r²SCAN single point in our DFT code (217 atoms): 2,376 s on 16 vCPUs (AMD EPYC).", "r²SCAN single point in our DFT code, 3 runs (96 to 186 atoms): 103 to 400 s each on 16 vCPUs (AMD EPYC)."]}